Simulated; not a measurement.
{"formula": "TaV2O6", "space_group": "P1", "property": "electric field gradients and quadrupole couplings", "method": {"name": "r²SCAN+U (U = 1 eV on V)", "program": "dft", "known_error": "In our tests on 74 crystals, none a known magnet or with a U, 83 quadrupole couplings lay typically 10% from the measured ones, but small ones can be far off, and in four salts with nearly degenerate d orbitals Fe's Mössbauer splittings were mostly 1.6 to 3 times too large."}, "notes": ["The gradients are for atoms at rest. Vzz is the tensor's principal value of largest size. A coupling is the size of eQVzz/h, for the isotope's tabulated quadrupole moment Q (Stone, IAEA, INDC(NDS)-0833, 2021). A site's number counts its element's sites in the structure's order.", "Spin–orbit coupling is left out, which can move the gradients at and beside Ta. In our tests it moved some heavy elements' by next to nothing, and Bi's in Bi₂Se₃ by over half.", "The gradients are those of the magnetic state, whose order, uneven filling of the orbitals or slight distortion can give a site a gradient or an asymmetry that the structure's symmetry forbids. Where it makes a site's atoms differ, the largest is given. An NQR line leaves out the hyperfine field of that order, which would split it.", "The remaining notes are on the crystal's structure and ground state.", "In our tests on oxides, the gap in r²SCAN with a U missed measured ones by 0.5 eV on average, and was about as often too wide as too narrow.", "r²SCAN+U can choose the wrong magnetic order, or give one to a crystal that really has none."], "caution": "The crystal's structure or ground state is in some doubt; see the notes after the results.", "values": {"sites": {"Ta": {"Vzz_1e21_V_per_m2": 31.6, "asymmetry": 0.55, "isotope": "181Ta", "quadrupole_coupling_size_MHz": 2420, "highest_NQR_line_MHz": 502}, "V1": {"Vzz_1e21_V_per_m2": -5.21, "asymmetry": 0.43, "Vzz_axis": "at 64° to its shortest bond (to O)", "isotope": "51V", "quadrupole_coupling_size_MHz": 6.55, "highest_NQR_line_MHz": 1.38}, "V2": {"Vzz_1e21_V_per_m2": 5.9, "asymmetry": 0.73, "Vzz_axis": "towards a neighbouring O", "isotope": "51V", "quadrupole_coupling_size_MHz": 7.42, "highest_NQR_line_MHz": 1.5}, "O1": {"Vzz_1e21_V_per_m2": -3.58, "asymmetry": 0.56, "isotope": "17O", "quadrupole_coupling_size_MHz": 2.22, "highest_NQR_line_MHz": 0.631}, "O2": {"Vzz_1e21_V_per_m2": -2.97, "asymmetry": 0.74, "isotope": "17O", "quadrupole_coupling_size_MHz": 1.84, "highest_NQR_line_MHz": 0.509}, "O3": {"Vzz_1e21_V_per_m2": 3.55, "asymmetry": 0.51, "isotope": "17O", "quadrupole_coupling_size_MHz": 2.2, "highest_NQR_line_MHz": 0.629}, "O4": {"Vzz_1e21_V_per_m2": -2.03, "asymmetry": 0.8, "isotope": "17O", "quadrupole_coupling_size_MHz": 1.26, "highest_NQR_line_MHz": 0.344}, "O5": {"Vzz_1e21_V_per_m2": 1.74, "asymmetry": 0.7, "isotope": "17O", "quadrupole_coupling_size_MHz": 1.08, "highest_NQR_line_MHz": 0.299}, "O6": {"Vzz_1e21_V_per_m2": 3.64, "asymmetry": 0.66, "isotope": "17O", "quadrupole_coupling_size_MHz": 2.25, "highest_NQR_line_MHz": 0.63}}}, "structure": {"cell": {"a": 3.708, "b": 5.089, "c": 6.14, "alpha": 68.16, "beta": 79.1, "gamma": 73.69}, "sites": [["Ta", "1a", 0, 0, 0], ["V", "1a", 0.3345, 0.2139, 0.3706], ["V", "1a", 0.9623, 0.6925, 0.5636], ["O", "1a", 0.1171, 0.277, 0.6828], ["O", "1a", 0.1724, 0.6302, 0.2612], ["O", "1a", 0.4692, 0.1346, 0.052], ["O", "1a", 0.4871, 0.7583, 0.5433], ["O", "1a", 0.8872, 0.1132, 0.3366], ["O", "1a", 0.9274, 0.7621, 0.8555]], "relaxed_in": "r²SCAN+U (U = 1 eV on V)", "starting_structure": "a calculated one from the Alexandria database"}, "ground_state": {"method": "r²SCAN+U", "program": "dft", "energy_above_hull_meV_per_atom": 87, "magnetic_order": "antiferromagnetic"}, "notes_on_the_results": {"notes": ["By Löwdin's projections, V1's d orbitals hold 3.25 electrons, and dxy + dx²−y² − (dxz + dyz)/2 − dz² is −0.52, with z along the axis of Vzz; V2's d orbitals hold 3.19 electrons, and dxy + dx²−y² − (dxz + dyz)/2 − dz² is +0.51, with z along the axis of Vzz. These counts move charge from anions to cations, so they compare only between sites with like neighbours, and to about 0.03 electron. A positive imbalance makes Vzz more positive, but uneven p orbitals, which aren't counted, often outweigh it.", "The remaining notes are on the crystal's structure and ground state.", "Another structure of this formula, one from Alexandria in space group Pmn2_1, lies 75 meV per atom below the crystal.", "The electrons with a U may settle in several states, and this is the lowest that a search found in this cell."]}, "run_times": {"this_property": ["r²SCAN+U single point with electric field gradients (18 atoms, 240 k-points, spin-polarised): 55 s on 16 vCPUs (AMD EPYC).", "r²SCAN+U single point (18 atoms, 240 k-points, spin-polarised): 71 s on 16 vCPUs (AMD EPYC).", "Together these used 34 vCPU-minutes."]}}